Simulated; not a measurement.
{"formula": "Y3CuGeS7", "space_group": "P6_3", "property": "surface energy and band edges", "of": {"face": "(1 0 -1 1)", "terminations": ["S (out of YS), with S (out of YS3) at 0.26 Å and Y at 0.65 Å beneath it as cut", "YS2 (out of YS3), with S at 0.26 Å, Y (out of YS) at 0.39 Å and Cu at 1.38 Å beneath it as cut"]}, "method": {"name": "r²SCAN on a slab", "program": "dft"}, "notes": ["The cut isn't flat, but goes round some atoms.", "The cut breaks 15.7 Y–S (2.80 to 3.31 Å) and 1.0 Ge–S (2.22 Å) bonds per nm², besides 1.0 Cu–Cu (2.93 Å) contacts, for the two new faces together.", "The slab's two sides differ, so its energy and stress are their means, and any pair of numbers is in the order of the terminations.", "The slab is bare and stoichiometric. A learned potential (PET-OMat) chose its cut.", "The remaining notes are on the crystal's structure and ground state.", "r²SCAN puts Cu's and Ag's filled d levels too high, so such a compound's gap is typically 0.6 to 1.1 eV too narrow, and can close."], "caution": "Some of these results are doubtful; see the notes after them.", "structure": {"cell": {"a": 9.844, "c": 5.855}, "sites": [["Y", "6c", 0.1359, 0.3582, 0], ["Cu", "2a", 0, 0, 0.0673], ["Ge", "2b", "1/3", "2/3", 0.4185], ["S", "2b", "1/3", "2/3", 0.7929], ["S", "6c", 0.0987, 0.577, 0.2593], ["S", "6c", 0.1013, 0.2581, 0.5462]], "relaxed_in": "r²SCAN", "starting_structure": "a calculated one from the Materials Project", "slab": {"atoms": 120, "thickness_A": 24.1, "surface_cell": {"a": 9.84, "b": 11.45, "gamma": 64.6}}}, "values": {"mean_surface_energy_J_per_m2": null, "ionisation_energy_eV": null, "electron_affinity_eV": null}, "ground_state": {"method": "r²SCAN", "program": "dft", "energy_above_hull_meV_per_atom": 0, "magnetic_order": "none"}, "notes_on_the_results": {"notes": ["As cut, the slab has an electric field inside, from a polar cut or from charge that passes between its sides, and it wasn't relaxed. Another termination of this face needn't have one. Such a field tilts a slab's levels, and makes its energy depend on its thickness. So its figures are unreliable, and none is given as a value."], "on_the_method": {"known_error": "None applies, since it gives no value."}}, "run_times": {"this_property": ["The learned potential PET-OMat, first guess at the structure, which DFT may not use (24 atoms): 8 s on 4 vCPUs (Intel Xeon).", "The learned potential PET-OMat, screening and relaxations of candidate slabs, 4 runs (at most 128 atoms): from 74 s (1 face) to 9.3 min (14 faces) on 16 vCPUs (AMD EPYC), summing to 15 min.", "r²SCAN relaxation in a fixed cell, 7 runs (cell with vacuum): from 24 s (48 atoms, 6 k-points, 5 steps) to 93 s (72 atoms, 9 k-points, 7 steps) on 16 vCPUs (AMD EPYC), summing to 5.7 min.", "r²SCAN single point, 23 runs: from 13 s (48 atoms, 6 k-points, cell with vacuum) to 8.2 min (120 atoms, 25 k-points, cell with vacuum) on 16 vCPUs (AMD EPYC), summing to 42 min.", "r²SCAN single point, 5 runs (24 atoms): from 17 s (45 k-points) to 41 s (28 k-points) on 4 vCPUs (AMD EPYC), summing to 2.4 min.", "r²SCAN single point with band energies, 2 runs (72 atoms, 12 k-points, bands at 18 k-points, cell with vacuum): 2.2 min each on 16 vCPUs (AMD EPYC).", "r²SCAN single point with band energies (24 atoms, 36 k-points, bands at 1 k-point): 26 s on 4 vCPUs (AMD EPYC).", "HSE06 single point with band energies (24 atoms, 36 k-points, bands at 3 k-points): 63 s on 16 vCPUs (AMD EPYC).", "HSE06 single point, 3 runs (48 atoms, cell with vacuum): from 99 s (6 k-points) to 2.9 min (9 k-points) on 16 vCPUs (AMD EPYC), summing to 6.3 min.", "Together these used 20 vCPU-hours.", "These runs were for 8 cuts of its faces together."]}}